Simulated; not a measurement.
{"formula": "LaScNi2P2", "space_group": "P-3m1", "property": "plasma frequency and Fermi velocity", "method": {"name": "r²SCAN", "program": "The DFT code and BoltzTraP2 26.3.1", "known_error": "In our tests on 28 metals, its plasma frequencies missed the measured ones by 13% in the median and were mostly too high, most of all in the magnets Fe and FeSn, at 1.7 and 2.6 times the measured."}, "notes": ["BoltzTraP2 interpolated the bands from 261 irreducible k-points. The sums over the Fermi surface are at 300 K, without spin–orbit coupling. The plasma frequency is Drude's, unscreened. All electrons are taken to have one mean free path λ, which isn't calculated. Correlations that make electrons heavier are left out."], "structure": {"cell": {"a": 3.905, "c": 7.602}, "sites": [["La", "1a", 0, 0, 0], ["Sc", "1b", 0, 0, 0.5], ["Ni", "2d", "1/3", "2/3", 0.2813], ["P", "2d", "1/3", "2/3", 0.7218]], "relaxed_in": "r²SCAN", "starting_structure": "a calculated one from the Alexandria database"}, "values": {"plasma_frequency_eV": 3.22, "rms_fermi_velocity_1e5_m_per_s": 4.46, "resistivity_times_mean_free_path_1e-16_ohm_m2": 22.5, "lowest_plasma_frequency_eV": 2.35, "highest_plasma_frequency_eV": 3.57, "resistivity_times_mean_free_path_along_best_axis_1e-16_ohm_m2": 19.0, "resistivity_times_mean_free_path_along_worst_axis_1e-16_ohm_m2": 36.0}, "ground_state": {"method": "r²SCAN", "program": "dft", "energy_above_hull_meV_per_atom": 22, "magnetic_order": "none"}, "notes_on_the_results": {"notes": ["The plasma frequency is 3.57 eV in the ab plane and 2.35 along c, with a root mean square of 3.22. On their own k-mesh, these sums have 0.33 states per eV and atom at the Fermi level.", "The resistivity times λ is 19.0 × 10⁻¹⁶ Ω m² in the ab plane and 36.0 along c, with a harmonic mean of 22.5."]}, "run_times": {"this_property": ["r²SCAN single point with band energies, 3 runs (6 atoms, 500 k-points): from 10 s (bands at 100 k-points) to 16 s (bands at 320 k-points) on 4 vCPUs (AMD EPYC), summing to 41 s.", "BoltzTraP2, band interpolation and Boltzmann transport, 2 runs (6 atoms, 6 bands): 4 s (100 irreducible k-points) and 4 s (261 irreducible k-points) on 4 vCPUs (AMD EPYC).", "Together these used 3.3 vCPU-minutes."]}}